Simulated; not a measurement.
{"formula": "Mg3Si6P8", "space_group": "P4_332", "property": "doping limits", "method": {"name": "r²SCAN supercells of the charged native defects, at one k-point, corrected for their size, and set against HSE06's band edges", "program": "VASP 6.6.1, with our DFT code for the band edges and the permittivity, and pydefect 0.10.1 for the correction", "known_error": "Where two crystals' limits differed by 0.75 eV or more, the one with the lower value had reached the higher measured carrier density in 26 of 26 p-type pairs, mostly against three oxides, and 36 of 47 n-type ones, and in wide gaps the limits can be too hopeful by 0.7 eV or more."}, "notes": ["A limit is the Fermi level at which the first of these native defects costs nothing, and says nothing of whether a dopant dissolves or is shallow.", "The remaining notes are on the crystal's structure and ground state.", "The gap in r²SCAN is typically 20 to 30% too narrow, by our tests."], "values": {"host_band_gap_eV": 2.69, "p_type_limit_above_valence_band_eV": 0.77, "n_type_limit_below_conduction_band_eV": 0.26, "growth_for_these_limits": "the only one that competing phases leave"}, "structure": {"cell": {"a": 11.287}, "sites": [["Mg", "4a", 0.125, 0.125, 0.125], ["Mg", "8c", 0.4888, 0.4888, 0.4888], ["Si", "24e", 0.049, 0.3198, 0.4205], ["P", "8c", 0.3537, 0.3537, 0.3537], ["P", "24e", 0.1117, 0.1374, 0.3757]], "relaxed_in": "r²SCAN", "starting_structure": "a calculated one from the Open Quantum Materials Database"}, "ground_state": {"method": "r²SCAN", "program": "our DFT code", "energy_above_hull_meV_per_atom": 8, "magnetic_order": "none"}, "notes_on_the_results": {"notes": ["The limits are from vacancies of Mg, Si and P; interstitial Mg, Si and P; the antisites Mg on Si, Mg on P, Si on Mg, Si on P, P on Mg and P on Si. Net charges are in brackets, with any spin. The elements' usual charges are no guide here, so each is taken with its electrons paired at growing charges of both signs, up to one that is too great for it, and beyond 4 only as far as its ions' full charges lead. One that involves only Mg keeps its usual charge, though. Unpaired electrons are tried where one of those states has a level for them. A listed state needn't be the defect's stable one anywhere in the gap, and at a high charge may include carriers that the host traps beside it. A defect that rebuilds its bonds in a way that wasn't calculated may cost less, which would make a limit too hopeful. The supercell has 68 atoms, and its images lie 11.3 Å apart. There, at one mean-value k-point, away from Γ, VASP relaxed 193 defect structures with PBEsol, and then, with r²SCAN, each defect's best at each charge that it held. A relaxation stops, often at its first step in the second functional, once it is predicted to gain under 4 meV more in the first or 8 meV in the second, and that gain is counted. One that runs out of steps may have up to 50 meV left. The size correction (after Kumagai and Oba) uses a static permittivity of 10.9.", "Aligned by the mean electrostatic potential, HSE06's valence-band top lies 0.32 eV below r²SCAN's, and its conduction-band bottom 0.13 eV above r²SCAN's, whose gap is 2.24 eV with the supercell's settings. The chemical potentials are bounded by the crystal's competing phases, calculated in our DFT code with r²SCAN at 0 K. Any lower form of its own formula is ignored. These energies put the crystal 8 meV per atom above its competing phases of other formulas, which is within the functional's error, so it is taken as level with them, which narrows the chemical potentials' range or fixes them.", "p-type limit: 0.77 eV, counted from the valence-band top into the gap. With the Fermi level there, Si on Mg (2+) costs nothing. This is with chemical potentials, counted from the elements at 0 K, of −1.38 eV for Mg, 0.00 eV for Si and −0.36 eV for P, in equilibrium with elemental Si, solid SiP from the Materials Project and solid MgSiP₂ from the Materials Project.", "In that growth, with the Fermi level at the valence-band top, the formation energies, in the order in which the donors would pin it, are −1.55 eV for Si on Mg (2+), −0.44 eV for P on Si (+), −0.64 eV for interstitial Mg (2+), −0.06 eV for interstitial Si (4+), −0.04 eV for P on Mg (3+), 0.00 eV for Si on Mg (+, spin 1/2), 0.03 eV for interstitial P (3+), 0.21 eV for P on Mg (2+, spin 1/2), 0.34 eV for Mg on P (3+), 0.53 eV for interstitial Si (3+, spin 1/2), 0.76 eV for the P vacancy (3+), 0.55 eV for the Si vacancy (2+), 0.61 eV for the P vacancy (2+, spin 1/2), 0.71 eV for interstitial Si (2+), 2.37 eV for Mg on P (5+), 0.97 eV for interstitial P (2+, spin 1/2), 2.57 eV for Si on P (5+), 2.13 eV for Mg on P (4+, spin 1/2), 2.28 eV for Si on P (4+, spin 1/2), 1.15 eV for Mg on P (2+, spin 1/2), 0.77 eV for the P vacancy (+), 0.81 eV for interstitial Mg (+, spin 1/2), 0.83 eV for P on Mg (+), 0.94 eV for the Si vacancy (+, spin 1/2), 3.14 eV for Si on P (3+), 2.38 eV for Si on P (2+, spin 1/2), 1.29 eV for Si on P (+), 1.53 eV for interstitial Si (+, spin 1/2), 1.65 eV for interstitial P (+) and 2.05 eV for Mg on P (+). Where a defect costs more at a greater charge, by these energies it never takes that charge with the Fermi level in the gap. Si on Mg (2+) has 4 P at 2.30 to 2.42 Å, where Mg had 4 P at 2.51 to 2.64 Å.", "n-type limit: 0.26 eV, counted from the conduction-band bottom into the gap. With the Fermi level there, the Mg vacancy (2−) costs nothing. This is in the same growth.", "In that growth, with the Fermi level at the conduction-band bottom, the formation energies, in the order in which the acceptors would pin it, are −0.53 eV for the Mg vacancy (2−), −0.26 eV for Si on P (−), 0.29 eV for Mg on Si (2−), 0.49 eV for the Si vacancy (2−), 0.52 eV for interstitial Si (2−), 0.82 eV for the Si vacancy (3−, spin 1/2), 1.30 eV for the Si vacancy (4−), 1.18 eV for the P vacancy (3−), 1.22 eV for P on Mg (3−), 1.17 eV for P on Mg (2−, spin 1/2), 0.61 eV for interstitial P (−), 2.43 eV for Si on Mg (4−), 0.63 eV for P on Si (−), 3.46 eV for P on Mg (5−), 1.58 eV for Si on Mg (2−), 0.85 eV for the P vacancy (−), 1.83 eV for the P vacancy (2−, spin 1/2), 0.94 eV for the Mg vacancy (−, spin 1/2), 3.92 eV for interstitial Si (4−), 1.11 eV for Mg on Si (−, spin 1/2), 3.48 eV for Mg on P (3−), 1.46 eV for the Si vacancy (−, spin 1/2), 2.96 eV for Mg on P (2−, spin 1/2), 1.69 eV for interstitial Si (−, spin 1/2), 1.83 eV for P on Mg (−), 2.03 eV for Si on Mg (−, spin 1/2) and 2.91 eV for Mg on P (−). Where a defect costs more at a greater charge, by these energies it never takes that charge with the Fermi level in the gap. Around the Mg vacancy (2−), its 4 nearest P (at first 2.51 to 2.64 Å away) move about 0.1 Å inwards.", "HSE06 often falls short in a gap this wide. DD-RSH-CAM, a hybrid whose exact exchange follows the crystal's screening in r²SCAN, puts the band edges 2.8 eV apart, by our DFT code and without spin–orbit coupling. With its edges in place of HSE06's, the same defects would give a p-type limit of 0.78 eV and an n-type limit of 0.40 eV. In our tests on four oxides and nitrides, published n-type limits lay within about 0.2 eV of DD-RSH-CAM's, and three p-type ones between the two hybrids'.", "The Si vacancy (4+), the Si vacancy (3+), Mg on Si (2+), Mg on Si (+), Si on Mg (4+), Si on Mg (3+), Si on P (7+), Si on P (6+), P on Si (3+) and P on Si (2+) are left out, since each doesn't hold that charge here, and takes electrons from the valence band or from distant atoms. Interstitial Si (3−), interstitial P (3−), interstitial P (2−), Mg on Si (4−), Mg on Si (3−), Si on Mg (3−), Si on P (3−), Si on P (2−), P on Mg (4−), P on Si (3−) and P on Si (2−) are left out, since each doesn't hold that charge here, and gives electrons to the conduction band or to distant atoms. Whether a defect holds a charge was tested only in PBEsol or r²SCAN, so a state that is left out might be held with the Fermi level between r²SCAN's band edge and HSE06's. A hole or an electron in a wide orbital that is made of a band's own states is taken to move with that band's edge from r²SCAN to HSE06. The formation energies above include that change, which is 0.63 eV for Si on P (3+), 0.26 eV for interstitial Si (4−), 0.26 eV for Mg on P (3−), 0.13 eV for Mg on P (2−, spin 1/2), 0.26 eV for Si on Mg (4−) and 0.26 eV for P on Mg (5−)."]}, "run_times": {"this_property": ["Our DFT code, r²SCAN single point (68 atoms, 2×2×2 k-mesh): 41 s on 4 vCPUs (Intel Xeon).", "Our DFT code, HSE06 single point with band energies (68 atoms, 4 k-points, bands at 3 k-points): 6.2 min on 32 vCPUs (Intel Xeon).", "Our DFT code, r²SCAN single point with band energies (68 atoms, 3×3×3 k-mesh, bands at 4 k-points): 40 s on 16 vCPUs (Intel Xeon).", "Our DFT code, r²SCAN DFPT Γ-point phonons, permittivity and Born charges with their ground state (68 atoms, 3×3×3 k-mesh, further k-points of its own for the field's response): 6.9 min on 16 vCPUs (Intel Xeon).", "pydefect, finite-size charge corrections, 250 runs: 1 to 4 s each on 4 vCPUs, summing to 9.0 min.", "Our DFT code, r²SCAN DFPT permittivity and Born charges with their ground state (68 atoms, 3×3×3 k-mesh, further k-points of its own for the field's response): 82 s on 16 vCPUs (Intel Xeon).", "Our DFT code, RPA@r²SCAN dielectric matrix at one q-point with its ground state (68 atoms, 1 k-point, 5,999 empty bands, 100 eV screening cutoff): 19 min on 16 vCPUs (Intel Xeon).", "Our DFT code, DD-RSH-CAM single point (68 atoms, 4 k-points): 1.8 min on 32 vCPUs (AMD EPYC).", "Our DFT code, DD-RSH-CAM's screened stand-in single point with band energies (68 atoms, 4 k-points, bands at 3 k-points): 3.5 min on 32 vCPUs (AMD EPYC).", "Its runs, timed or not, include those on the perfect crystal, and any on an element, but not those behind its hull of competing phases."]}}